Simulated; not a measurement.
{"formula": "Bi2TeO6", "space_group": "P2_1/c", "property": "point defect", "of": {"defect": "Bi on Te's site"}, "method": {"name": "r²SCAN supercell at one k-point, searched from several starting structures in PBEsol, corrected for its size, and set against HSE06's band edges", "program": "VASP 6.6.1, with our DFT code for the band edges and the permittivity, and pydefect 0.10.1 for the correction"}, "notes": ["Charges from +3 to −1 were calculated, in a supercell of 72 atoms whose images lie 10.9 Å apart. There, at one mean-value k-point, away from Γ, VASP relaxed 15 defect structures with PBEsol, and then, with r²SCAN, the best at each charge that the defect held. A relaxation stops, often at its first step in the second functional, once it is predicted to gain under 4 meV more in the first or 8 meV in the second, and that gain is counted. One that runs out of steps may have up to 50 meV left. The size correction (after Kumagai and Oba) uses a static permittivity of 11.3 to 17.4 by axis.", "The band edges are HSE06's, by our DFT code, 4.9 eV apart. Aligned by the mean electrostatic potential, HSE06's valence-band top lies 0.60 eV below r²SCAN's, and its conduction-band bottom 0.28 eV above r²SCAN's, whose gap is 4.04 eV with the supercell's settings. These values leave out spin–orbit coupling, which narrows the ground state's gap by 0.40 eV. Unless it is said below, a deep level stays put while those edges move, so its depth changes by that edge's shift.", "This Bi has no valence electron left to give once the defect's charge is −1, so at +1 the further holes are on the host's atoms. Only the nearest neighbours are listed, so longer bonds may be left out.", "The remaining notes are on the crystal's structure and ground state.", "With spin–orbit coupling a gap in r²SCAN is usually too narrow, so it needn't be nearer the real one than the gap without."], "caution": "Some of these results are doubtful; see the notes after them.", "values": {"stable_charges": null, "transition_levels": null}, "structure": {"cell": {"a": 5.453, "b": 6.813, "c": 9.426, "beta": 123.48}, "sites": [["Bi", "4e", 0.2901, 0.1055, 0.7693], ["Te", "2a", 0, 0, 0], ["O", "4e", 0.1354, 0.0913, 0.2248], ["O", "4e", 0.2648, 0.7799, 0.0977], ["O", "4e", 0.3117, 0.1455, 0.0067]], "relaxed_in": "r²SCAN", "starting_structure": "a calculated one from the Open Quantum Materials Database"}, "ground_state": {"method": "r²SCAN", "program": "our DFT code", "energy_above_hull_meV_per_atom": 27, "magnetic_order": "none"}, "notes_on_the_results": {"notes": ["The defect's levels aren't settled, since at a charge of +3 the whole cell rearranged. Started from the same rearrangement, the perfect supercell gains nothing that matters in PBEsol, so the rearrangement is the defect's own, and reaches too far for this cell.", "The study goes on without counting those runs of the defect, so none of the numbers below is settled. That leaves no calculated state at a charge of +3, though one there may be stable. It may lie far lower, so any formation energy below may be far too high, and any charge beyond those that were calculated is a guess. As the Fermi level rises through the gap, the defect's charge goes from +2 to +1, then 0, then −1. (+2/+1) lies 0.79 eV above the valence-band top and 4.12 eV below the conduction-band bottom. (+1/0) isn't settled: it comes out 0.83 eV above the valence-band top and 4.08 eV below the conduction-band bottom, but would move towards the trapped hole's level by as much as that one is too deep. The crossing (+1/−1) doesn't depend on that, and lies 0.95 eV above the valence-band top. (0/−1) lies 1.07 eV above the valence-band top and 3.85 eV below the conduction-band bottom: its hole traps itself on a pair of O that were 2.98 Å apart. That comes from the closed shell's own orbital, counted from the band edge, which avoids the self-interaction that spreads such a carrier. This level moves with that edge, so HSE06's shift is no part of its depth. A missing state could only deepen the acceptor level.", "At a charge of −1, it has 6 O at 2.10 Å, where Te had 6 O at 1.93 Å. At a charge of +1, it has 6 O at 2.05 to 2.23 Å, where Te had 6 O at 1.93 Å, and one O atom has moved 1.0 Å off its site, and two O have formed a bond of 1.55 Å. At a charge of +2, with one unpaired electron and 74% of the atoms' spin on two O, it has 6 O at 2.03 to 2.37 Å, where Te had 6 O at 1.93 Å, and lies 0.3 Å off the site, and 2 O atoms have moved 0.8 to 1.0 Å off their sites, and two O have formed a bond of 1.40 Å. At a charge of 0 the defect has the trapped hole. It is shared by two O, which close from 2.98 to 2.48 Å and hold 52% and 36% of its orbital.", "Formation energy, not settled: 2.24 eV with the Fermi level in mid-gap (2.01 eV at the valence-band top and −0.21 eV at the conduction-band bottom), with chemical potentials, counted from the elements at 0 K, of −3.51 eV for Bi and −3.33 eV for Te, in equilibrium with solid TeO₃ from the Materials Project, solid Bi₆Te₂O₁₅ and solid BiTeO₄ from the Materials Project. By these energies the crystal can't form from O₂ at 1000 K and 1 bar (−1.10 eV for O), so, of the growths that its competing phases allow, the one that needs the least of that gas is taken, whether or not it is the best. Where the energy is below zero, the defect would form until it had moved the Fermi level. These energies put the crystal 3 meV per atom above its competing phases of other formulas, which is within the functional's error, so it is taken as level with them, which narrows the chemical potentials' range or fixes them.", "At a charge of 0 the defect can capture an electron from the conduction-band bottom, which frees 3.85 eV. Its luminescence isn't settled, since its levels aren't, so these numbers are only for information. The atoms then move, by 6.2 amu^½ Å in mass-weighted distance, and give 1.24 eV to phonons, so the emission peaks at 2.61 eV. Of that relaxation, 0.32 eV is the correction for the cell's size, mostly for the ions' polarisation beyond it. The motion and its forces are only those within the cell. By the forces that set off that motion, the phonons' mean energy is 42 meV, and so the Huang–Rhys factor is 29. That makes the band 0.54 eV wide at half its height in the cold, and 0.66 eV at 300 K. The two states' parabolas cross 1.4 eV up, which is the classical barrier to capture without light. Any error in HSE06's gap passes into these energies.", "At a charge of +3 and +1 at least one starting structure didn't settle, or rearranged the whole cell, and is left out.", "These further numbers aren't settled. A state at a charge of +3 isn't counted, since the whole cell rearranged. If it is counted, then by r²SCAN's own states, at +3, +2, +1, 0 and −1, without the trapped one, the uncounted state at a charge of +3 misses being stable by 0.77 eV. A carrier in a wide orbital is counted from its band edge there, and moves with it from r²SCAN to HSE06. The energy of so spread a hole depends on the cell. At its one k-point, the perfect crystal's highest filled level lies 0.00 eV below the valence-band top.", "The remaining notes are on the crystal's structure and ground state.", "The crystal's relaxation moved far from the starting structure.", "The crystal lies 27 meV per atom above another structure of this formula, one from our own calculations in space group P2_1/c too but with its atoms arranged differently.", "Another structure of this formula, one from the Materials Project in space group Cmce, lies 19 meV per atom below the crystal.", "Without spin–orbit coupling, a wide gap in r²SCAN of an oxide of Bi is typically within about 10% of the measured edge of absorption."], "on_the_method": {"known_error": "This sort of defect wasn't checked systematically, but donors' levels deeper than 0.1 eV were 0.4 eV from measured ones on average, and anion vacancies' 0.6 eV; formation energies were 0.5 eV off for Schottky and Frenkel pairs, nearly all in halides, and a like calculation of neutral oxygen vacancies was 0.8 eV off."}}, "run_times": {"this_property": ["Our DFT code, r²SCAN single point (18 atoms, 36 k-points): 10 s on 4 vCPUs (AMD EPYC).", "Our DFT code, HSE06 single point with band energies (18 atoms, 24 k-points, bands at 3 k-points): 87 s on 16 vCPUs (AMD EPYC).", "Our DFT code, r²SCAN single point with band energies (18 atoms, 72 k-points, bands at 4 k-points): 21 s on 4 vCPUs (AMD EPYC).", "Our DFT code, r²SCAN DFPT Γ-point phonons, permittivity and Born charges with their ground state (18 atoms, 36 k-points, further k-points of its own for the field's response): 46 s on 16 vCPUs (AMD EPYC).", "pydefect, finite-size charge corrections, 20 runs: 2 to 3 s each on 4 vCPUs, summing to 52 s.", "Its runs, timed or not, include those on the perfect crystal, and any on an element, but not those behind its hull of competing phases."]}}